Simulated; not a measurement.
{"formula": "TiTa5", "space_group": "P2_1/m", "property": "plasma frequency and Fermi velocity", "method": {"name": "r²SCAN", "program": "The DFT code and BoltzTraP2 26.3.1", "known_error": "In our tests on 28 metals, its plasma frequencies missed the measured ones by 13% in the median and were mostly too high, most of all in the magnets Fe and FeSn, at 1.7 and 2.6 times the measured."}, "notes": ["BoltzTraP2 interpolated the bands from 15542 irreducible k-points. The sums over the Fermi surface are at 300 K, without spin–orbit coupling. The plasma frequency is Drude's, unscreened. All electrons are taken to have one mean free path λ, which isn't calculated. Correlations that make electrons heavier are left out."], "caution": "The crystal's structure or ground state is in some doubt; see the notes after the results.", "values": {"plasma_frequency_eV": 5.03, "rms_fermi_velocity_1e5_m_per_s": 3.49, "resistivity_times_mean_free_path_1e-16_ohm_m2": 7.5, "lowest_plasma_frequency_eV": 4.87, "highest_plasma_frequency_eV": 5.28, "resistivity_times_mean_free_path_along_best_axis_1e-16_ohm_m2": 7.0, "resistivity_times_mean_free_path_along_worst_axis_1e-16_ohm_m2": 8.21}, "structure": {"cell": {"a": 5.722, "b": 4.652, "c": 8.552, "beta": 109.57}, "sites": [["Ti", "2e", 0.1256, 0.25, 0.2525], ["Ta", "2e", 0.1177, 0.25, 0.585], ["Ta", "2e", 0.1294, 0.25, 0.9193], ["Ta", "2e", 0.6177, 0.25, 0.5816], ["Ta", "2e", 0.6252, 0.25, 0.249], ["Ta", "2e", 0.6318, 0.25, 0.9154]], "relaxed_in": "r²SCAN", "starting_structure": "a calculated one from the Alexandria database"}, "ground_state": {"method": "r²SCAN", "program": "dft", "energy_above_hull_meV_per_atom": 44, "magnetic_order": "none", "kind_of_order_is_decided_in_this_method": false}, "notes_on_the_results": {"notes": ["The plasma frequency is 5.28 eV at 8° from c, 4.93 along b and 4.87 at 8° from the normal to the bc plane, with a root mean square of 5.03. On their own k-mesh, these sums have 1.42 states per eV and atom at the Fermi level.", "The resistivity times λ is 7.00 × 10⁻¹⁶ Ω m² along c, 7.39 along b and 8.21 normal to the bc plane, with a harmonic mean of 7.50.", "The remaining notes are on the crystal's structure and ground state.", "The magnetic order is undecided, since the lowest states are too close to rank with confidence."]}, "run_times": {"this_property": ["r²SCAN single point with band energies, 28 runs (12 atoms, 210 k-points): from 13 s (bands at 98 k-points) to 76 s (bands at 1,105 k-points) on 16 vCPUs, summing to 18 min.", "BoltzTraP2, band interpolation and Boltzmann transport, 4 runs (12 atoms, 13 bands): from 4 s (98 irreducible k-points) to 21 s (1,940 irreducible k-points) on 4 vCPUs (AMD EPYC), summing to 38 s.", "BoltzTraP2, band interpolation and Boltzmann transport, 2 runs (12 atoms, 13 bands): 82 s (5,522 irreducible k-points) and 15 min (15,542 irreducible k-points) on 32 vCPUs (Intel Xeon).", "Together these used 13 vCPU-hours."]}}